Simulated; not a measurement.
{"formula": "Cu2MoSe4", "space_group": "I-42m", "property": "Seebeck coefficient against doping and temperature", "of": {"carriers": "holes"}, "method": {"name": "Boltzmann equation at a constant relaxation time, on HSE06's bands with spin–orbit coupling, as our own script fitted them to its levels and r²SCAN's", "program": "The DFT code and BoltzTraP2 26.3.1", "known_error": "In our tests on 16 doped crystals with gaps under 1 eV in r²SCAN, it missed 66 measured coefficients by 20 μV/K in the median, and nine in ten by under 70."}, "notes": ["BoltzTraP2 interpolated the bands from 160 k-points that symmetry leaves distinct, and misses further points near the edges by about 2 meV.", "Each mass is that of one parabolic band with as many holes and the same conductivity or Seebeck coefficient.", "The values without an axis are for grains of all orientations side by side.", "While one sign of carrier conducts, the coefficient depends on how the relaxation time changes with energy, and not on its length. The second set of values has scattering in proportion to the density of states, which in doped crystals missed measurements by more, nearly always falling short, and sometimes had the wrong sign.", "Doping only moves the Fermi level in the static crystal's bands, which is crude at 10²¹ per cm³. Phonon drag and polarons are left out, and whether the crystal can be so doped or so heated isn't calculated.", "The remaining notes are on the crystal's structure and ground state.", "r²SCAN+rVV10 puts Cu's and Ag's filled d levels too high, so such a compound's gap is typically 0.6 to 1.1 eV too narrow, and can close."], "caution": "Some of these results are doubtful; see the notes after them.", "structure": {"cell": {"a": 5.502, "c": 10.731}, "sites": [["Cu", "4c", 0, 0.5, 0], ["Mo", "2a", 0, 0, 0], ["Se", "8i", 0.2442, 0.2442, 0.1309]], "relaxed_in": "r²SCAN+rVV10", "starting_structure": "a calculated one, made by putting other elements into a structure from the Materials Project or the Crystallography Open Database and relaxing it with the learned potential PET-OMat"}, "values": {"net_doping_per_cm3": [1e+18, 1e+19, 1e+20, 1e+21], "seebeck_coefficient_microvolt_per_K": {"300 K": [515, 319, 147, 65], "600 K": [639, 442, 255, 116], "900 K": [713, 516, 323, 155]}, "seebeck_coefficient_with_scattering_by_density_of_states_microvolt_per_K": {"300 K": [450, 255, 78, 34], "600 K": [547, 350, 163, 49], "900 K": [615, 418, 226, 76]}, "seebeck_coefficient_by_axis_microvolt_per_K": {"a": {"300 K": [525, 330, 160, 64], "600 K": [652, 455, 267, 115], "900 K": [720, 523, 329, 155]}, "c": {"300 K": [491, 294, 110, 66], "600 K": [594, 397, 212, 117], "900 K": [680, 483, 293, 151]}}, "conductivity_over_relaxation_time_1e18_per_ohm_m_s": {"300 K": [0.036, 0.36, 3.3, 25], "600 K": [0.029, 0.29, 2.8, 23], "900 K": [0.025, 0.25, 2.4, 21]}, "conductivity_over_relaxation_time_by_axis_1e18_per_ohm_m_s": {"a": {"300 K": [0.037, 0.37, 3.6, 32], "600 K": [0.034, 0.34, 3.3, 30], "900 K": [0.03, 0.3, 3.0, 27]}, "c": {"300 K": [0.033, 0.32, 2.6, 9.4], "600 K": [0.02, 0.2, 1.7, 10], "900 K": [0.014, 0.14, 1.3, 9.8]}}, "undoped_seebeck_coefficient_microvolt_per_K": {"900 K": 365}, "undoped_seebeck_coefficient_with_scattering_by_density_of_states_microvolt_per_K": {"900 K": 664}, "undoped_seebeck_coefficient_by_axis_microvolt_per_K": {"a": {"900 K": 394}, "c": {"900 K": 247}}, "undoped_conductivity_over_relaxation_time_1e18_per_ohm_m_s": {"900 K": 0.00099}, "undoped_conductivity_over_relaxation_time_by_axis_1e18_per_ohm_m_s": {"a": {"900 K": 0.0012}, "c": {"900 K": 0.0006}}, "undoped_carriers_of_each_sign_per_cm3": {"900 K": 2.7e+16}, "fermi_level_below_the_valence_band_top_eV": {"300 K": [-0.09, -0.03, 0.05, 0.21], "600 K": [-0.25, -0.13, 0.0, 0.19], "900 K": [-0.43, -0.26, -0.07, 0.15]}, "conductivity_mass_in_electron_masses": {"300 K": [0.79, 0.79, 0.86, 1.1], "600 K": [0.96, 0.96, 1.0, 1.2], "900 K": [1.1, 1.1, 1.2, 1.3]}, "seebeck_mass_in_electron_masses": {"300 K": [1.2, 1.2, 1.3, 2.2], "600 K": [1.5, 1.6, 1.6, 2.2], "900 K": [1.8, 1.8, 1.9, 2.1]}, "highest_power_factor_over_relaxation_time_1e10_W_per_m_K2_s": {"300 K": 10, "600 K": 31, "900 K": 51}, "doping_at_that_power_factor_per_cm3": {"300 K": 8e+20, "600 K": 1e+21, "900 K": 1e+21}, "seebeck_coefficient_at_that_power_factor_microvolt_per_K": {"300 K": 71, "600 K": 116, "900 K": 155}, "with_a_coefficient_of_at_least_100_microvolt_per_K": {"highest_power_factor_over_relaxation_time_1e10_W_per_m_K2_s": {"300 K": 8.3}, "doping_at_that_power_factor_per_cm3": {"300 K": 3e+20}, "seebeck_coefficient_at_that_power_factor_microvolt_per_K": {"300 K": 100}}, "gap_of_these_bands_eV": 1.51}, "ground_state": {"method": "r²SCAN+rVV10", "program": "dft", "energy_above_hull_meV_per_atom": 37, "magnetic_order": "none"}, "notes_on_the_results": {"notes": ["The bands are r²SCAN's, corrected by a fit to HSE06's own levels at 36 k-points. Near the edges the fit misses a point that is left out of it by about 5 meV, on average.", "The bands have a gap of 1.51 eV, against a gap of 1.00 eV in r²SCAN with spin–orbit coupling.", "Within 0.3 eV of their top, the valence bands have maxima at the zone-boundary point k = (0.5, 0.5, 0) (2 valleys) and at the zone-boundary point k = (0.5, 0.5, 0) (2 valleys, 0.15 eV lower). Here k is in the reciprocal axes of the conventional cell. Valleys with a barrier of under 15 meV between them count as one.", "The undoped values hang on the gap, and the coefficient above all on the assumption that electrons and holes have the same relaxation time. At 900 K they hold only for a perfect crystal, since a real one's defects can outnumber so few carriers. At 300 and 600 K the gap is too wide for the sums to give them.", "The highest power factor is sought among the dopings of 10¹⁷ to 10²¹ per cm³ that give the coefficient the carriers' own sign, and leave the Fermi level within 0.5 eV of the gap. At 600 and 900 K it is still rising at one of those limits. At 300 K its coefficient is under 100 μV/K in size, so the carriers' own conduction of heat would leave a poor thermoelectric."]}, "run_times": {"this_property": ["r²SCAN single point, 2 runs (7 atoms): 8 s (75 k-points) and 15 s (245 k-points) on 4 vCPUs (AMD EPYC).", "r²SCAN single point with band energies, 2 runs (7 atoms, 75 k-points): 12 s (bands at 31 k-points) and 20 s (bands at 63 k-points) on 4 vCPUs (AMD EPYC).", "r²SCAN+SOC single point with band energies, 4 runs (7 atoms, 75 k-points): from 12 s (bands at 31 k-points) to 24 s (bands at 100 k-points) on 16 vCPUs, summing to 65 s.", "r²SCAN+SOC single point with band energies, 2 runs (7 atoms, 75 k-points): 23 s (bands at 6 k-points) and 27 s (bands at 7 k-points) on 4 vCPUs (Intel Xeon).", "Gaussian-process model of a hybrid's correction to the bands, 3 runs: 2 s each on 4 vCPUs (AMD EPYC), summing to 6 s.", "HSE06+SOC single point with band energies, 2 runs (7 atoms, 3×3×3 k-mesh, light settings): 82 s (bands at 12 k-points) and 1.9 min (bands at 18 k-points) on 16 vCPUs (AMD EPYC).", "BoltzTraP2, band interpolation and Boltzmann transport (7 atoms, 16 bands, 160 irreducible k-points): 8 s on 4 vCPUs (AMD EPYC).", "BoltzTraP2, band interpolation and search for valleys (7 atoms, 16 bands, 160 irreducible k-points): 3 s on 4 vCPUs (AMD EPYC).", "Together these used 79 vCPU-minutes."]}}